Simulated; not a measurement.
{"formula": "SrP3", "space_group": "C2/m", "property": "pair of antisites", "of": {"defect": "P and Sr on each other's sites", "charge": 0}, "method": {"name": "r²SCAN supercell, relaxed in a fixed cell", "program": "dft", "known_error": "It wasn't checked against measurement; in our tests larger cells changed it by up to 0.52 eV, and may change it by more where the two atoms aren't neighbours or leave their sites."}, "notes": ["An element's sites are numbered in the order in which the structure lists them.", "The remaining notes are on the crystal's structure and ground state.", "The measured crystal that matches it was made under high pressure, and may be only metastable at normal pressure."], "caution": "The crystal's structure or ground state is in some doubt; see the notes after the results.", "values": {"energy_to_exchange_two_nearby_atoms_eV": null}, "structure": {"cell": {"a": 9.199, "b": 7.343, "c": 5.747, "beta": 113.31}, "sites": [["Sr", "4i", 0.1624, 0, 0.3546], ["P", "4i", 0.4874, 0, 0.1884], ["P", "8j", 0.1406, 0.2463, 0.8215]], "relaxed_in": "r²SCAN", "starting_structure": "a measured one from the Crystallography Open Database"}, "ground_state": {"method": "r²SCAN", "program": "dft", "energy_above_hull_meV_per_atom": 0, "magnetic_order": "none"}, "notes_on_the_results": {"notes": ["Its energy isn't settled. It seems to shift the Fermi level of so small a supercell, which can make its energy far too high. In a supercell of 64 atoms that repeats every 11.5 Å, the calculation gave 2.53 eV for the exchange of P1–Sr (3.25 Å). A lone swap's energy in this crystal may be very different, so nothing here counts as a value. A learned potential (PET-OMat) gave DFT its first guess. P2–Sr (3.04 Å) doesn't count, since on relaxing one of the two atoms goes back to its own site.", "The remaining notes are on the crystal's structure and ground state.", "The ground state's bands, in r²SCAN, touch or overlap only slightly, and that functional can close a real gap."]}, "run_times": {"this_property": ["The learned potential PET-OMat, relaxations of a supercell with an antisite pair, 2 runs (64 atoms): 33 s (1 defect position) and 38 s (5 defect positions) on 16 vCPUs.", "r²SCAN relaxation in a fixed cell, 6 runs (64 atoms, 9 k-points): from 32 s (6 steps) to 79 s (15 steps) on 16 vCPUs (AMD EPYC), summing to 4.9 min.", "r²SCAN single point, 10 runs (64 atoms): from 28 s (9 k-points, spin-polarised) to 47 s (32 k-points) on 16 vCPUs (AMD EPYC), summing to 6.0 min.", "r²SCAN single point, 2 runs (8 atoms): 6 s (72 k-points) and 11 s (256 k-points) on 4 vCPUs (AMD EPYC).", "Together these used 3.3 vCPU-hours.", "Its runs, timed or not, include those on the perfect crystal."]}}